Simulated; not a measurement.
{"formula": "Na4SnO3", "space_group": "Cc", "property": "Raman spectrum", "method": {"name": "harmonic modes at Γ, from force constants, Born charges and Raman tensors by perturbation theory in r²SCAN, with Placzek's formula for a powder's areas at 532 nm and 300 K, off resonance", "program": "The DFT code, with our own scripts for the modes, their symmetries and their areas", "known_error": "In our tests on 40 insulators, half of 110 measured Raman lines were met within 1.4%, and nine in ten within 7%; the line of largest area was the one that is measured strongest in 8 of 10 crystals (whose spectra we took from memory), and no efficiency was set against a measured one."}, "notes": ["Strongest means of largest area. Widths aren't calculated, and a narrow line may stand taller.", "Only a few kinds of bond are examined in naming a mode's motion, so it may also stretch others.", "Stability away from Γ wasn't calculated.", "The values leave out spin–orbit coupling.", "The remaining notes are on the crystal's structure and ground state.", "The gap in r²SCAN is typically 20 to 30% too narrow, by our tests."], "caution": "Some of these results are doubtful; see the notes after them.", "structure": {"cell": {"a": 5.785, "b": 16.627, "c": 5.852, "beta": 110.08}, "sites": [["Na", "4a", 0, 0.0338, 0], ["Na", "4a", 0.017, 0.4565, 0.0328], ["Na", "4a", 0.0184, 0.2467, 0.0049], ["Na", "4a", 0.4681, 0.3591, 0.0601], ["Sn", "4a", 0.0209, 0.3574, 0.5039], ["O", "4a", 0.222, 0.3396, 0.283], ["O", "4a", 0.2541, 0.4343, 0.7408], ["O", "4a", 0.2773, 0.0623, 0.7907]], "relaxed_in": "r²SCAN", "starting_structure": "a calculated one from the Materials Project"}, "values": {"lines_allowed_by_symmetry": 45, "strongest_line_cm-1": 190, "strongest_line_percent_of_area": 10, "strongest_line_efficiency_1e-9_per_cm_per_sr": 67, "total_efficiency_1e-9_per_cm_per_sr": 680, "lines": [{"frequency_cm-1": 82, "symmetry": "A′", "area_percent_of_strongest": 20, "kinetic_energy_and_motion": "Na 92%"}, {"frequency_cm-1": 83, "symmetry": "A″", "area_percent_of_strongest": 9, "kinetic_energy_and_motion": "Sn 65%, Na 19%, O 17%; shifts SnO₃ groups"}, {"frequency_cm-1": 88, "symmetry": "A″", "area_percent_of_strongest": 20, "kinetic_energy_and_motion": "Sn 76%; shifts SnO₃ groups"}, {"frequency_cm-1": 101, "symmetry": "A′", "area_percent_of_strongest": 96, "kinetic_energy_and_motion": "Sn 61%, Na 27%; shifts SnO₃ groups"}, {"frequency_cm-1": 109, "symmetry": "A″", "area_percent_of_strongest": 36, "kinetic_energy_and_motion": "Na 83%"}, {"frequency_cm-1": 112, "symmetry": "A′", "area_percent_of_strongest": 17, "kinetic_energy_and_motion": "Na 66%, O 24%"}, {"frequency_cm-1": 127, "symmetry": "A′", "area_percent_of_strongest": 21, "kinetic_energy_and_motion": "Na 44%, O 30%, Sn 26%"}, {"frequency_cm-1": 127, "symmetry": "A″", "area_percent_of_strongest": 12, "kinetic_energy_and_motion": "Na 82%"}, {"frequency_cm-1": 134, "symmetry": "A′", "area_percent_of_strongest": 36, "kinetic_energy_and_motion": "Na 87%"}, {"frequency_cm-1": 143, "symmetry": "A″", "area_percent_of_strongest": 6, "kinetic_energy_and_motion": "Na 85%"}, {"frequency_cm-1": 158, "symmetry": "A″", "area_percent_of_strongest": 3, "kinetic_energy_and_motion": "Na 70%, O 20%"}, {"frequency_cm-1": 159, "symmetry": "A′", "area_percent_of_strongest": 15, "kinetic_energy_and_motion": "Na 78%, Sn 17%"}, {"frequency_cm-1": 161, "symmetry": "A″", "area_percent_of_strongest": 33, "kinetic_energy_and_motion": "Na 91%"}, {"frequency_cm-1": 165, "symmetry": "A′", "area_percent_of_strongest": 12, "kinetic_energy_and_motion": "Na 82%"}, {"frequency_cm-1": 172, "symmetry": "A′", "area_percent_of_strongest": 53, "kinetic_energy_and_motion": "Na 61%, Sn 25%"}, {"frequency_cm-1": 175, "symmetry": "A″", "area_percent_of_strongest": 20, "kinetic_energy_and_motion": "Na 67%, O 24%"}, {"frequency_cm-1": 183, "symmetry": "A′", "area_percent_of_strongest": 13, "kinetic_energy_and_motion": "Na 75%, O 25%"}, {"frequency_cm-1": 189, "symmetry": "A″", "area_percent_of_strongest": 26, "kinetic_energy_and_motion": "Na 79%, O 20%"}, {"frequency_cm-1": 190, "symmetry": "A′", "area_percent_of_strongest": 100, "kinetic_energy_and_motion": "Na 89%"}, {"frequency_cm-1": 195, "symmetry": "A″", "area_percent_of_strongest": 35, "kinetic_energy_and_motion": "Na 72%, O 19%"}, {"frequency_cm-1": 221, "symmetry": "A″", "area_percent_of_strongest": "<1", "kinetic_energy_and_motion": "O 56%, Na 42%"}, {"frequency_cm-1": 224, "symmetry": "A″", "area_percent_of_strongest": 14, "kinetic_energy_and_motion": "Na 78%, O 18%"}, {"frequency_cm-1": 225, "symmetry": "A′", "area_percent_of_strongest": 34, "kinetic_energy_and_motion": "Na 81%, O 15%"}, {"frequency_cm-1": 234, "symmetry": "A′", "area_percent_of_strongest": 19, "kinetic_energy_and_motion": "Na 80%, O 17%"}, {"frequency_cm-1": 243, "symmetry": "A′", "area_percent_of_strongest": 19, "kinetic_energy_and_motion": "Na 75%, O 21%"}, {"frequency_cm-1": 247, "symmetry": "A″", "area_percent_of_strongest": 6, "kinetic_energy_and_motion": "Na 78%, O 17%"}, {"frequency_cm-1": 250, "symmetry": "A″", "area_percent_of_strongest": 4, "kinetic_energy_and_motion": "Na 84%"}, {"frequency_cm-1": 264, "symmetry": "A″", "area_percent_of_strongest": 2, "kinetic_energy_and_motion": "Na 95%"}, {"frequency_cm-1": 265, "symmetry": "A′", "area_percent_of_strongest": 35, "kinetic_energy_and_motion": "Na 63%, O 37%"}, {"frequency_cm-1": 273, "symmetry": "A′", "area_percent_of_strongest": 24, "kinetic_energy_and_motion": "O 57%, Na 41%"}, {"frequency_cm-1": 295, "symmetry": "A″", "area_percent_of_strongest": 1, "kinetic_energy_and_motion": "O 67%, Na 32%"}, {"frequency_cm-1": 311, "symmetry": "A′", "area_percent_of_strongest": 3, "kinetic_energy_and_motion": "O 86%; bends SnO₃ groups"}, {"frequency_cm-1": 330, "symmetry": "A″", "area_percent_of_strongest": 3, "kinetic_energy_and_motion": "O 81%, Na 19%; bends SnO₃ groups"}, {"frequency_cm-1": 334, "symmetry": "A′", "area_percent_of_strongest": 3, "kinetic_energy_and_motion": "O 63%, Na 36%"}, {"frequency_cm-1": 341, "symmetry": "A″", "area_percent_of_strongest": 12, "kinetic_energy_and_motion": "O 72%, Na 25%"}, {"frequency_cm-1": 355, "symmetry": "A″", "area_percent_of_strongest": 1, "kinetic_energy_and_motion": "O 64%, Na 29%; bends SnO₃ groups"}, {"frequency_cm-1": 357, "symmetry": "A′", "area_percent_of_strongest": 1, "kinetic_energy_and_motion": "O 69%, Na 29%; bends SnO₃ groups"}, {"frequency_cm-1": 389, "symmetry": "A″", "area_percent_of_strongest": 2, "kinetic_energy_and_motion": "O 77%, Na 21%; bends SnO₃ groups"}, {"frequency_cm-1": 403, "symmetry": "A′", "area_percent_of_strongest": 23, "kinetic_energy_and_motion": "O 86%; bends SnO₃ groups"}, {"frequency_cm-1": 511, "symmetry": "A″", "area_percent_of_strongest": 73, "kinetic_energy_and_motion": "O 89%; stretches Sn–O antisymmetrically"}, {"frequency_cm-1": 512, "symmetry": "A′", "area_percent_of_strongest": 24, "kinetic_energy_and_motion": "O 87%; stretches Sn–O antisymmetrically"}, {"frequency_cm-1": 531, "symmetry": "A″", "area_percent_of_strongest": 37, "kinetic_energy_and_motion": "O 90%; stretches Sn–O antisymmetrically"}, {"frequency_cm-1": 541, "symmetry": "A′", "area_percent_of_strongest": 40, "kinetic_energy_and_motion": "O 91%; stretches Sn–O antisymmetrically"}, {"frequency_cm-1": 587, "symmetry": "A″", "area_percent_of_strongest": 25, "kinetic_energy_and_motion": "O 94%; stretches Sn–O symmetrically"}, {"frequency_cm-1": 597, "symmetry": "A′", "area_percent_of_strongest": 30, "kinetic_energy_and_motion": "O 93%; stretches Sn–O symmetrically"}], "optical_modes_by_where_symmetry_allows_them": {"Raman and infrared": "22A′ + 23A″"}, "mean_electronic_permittivity": 3.48}, "ground_state": {"method": "r²SCAN", "program": "dft", "energy_above_hull_meV_per_atom": 0, "magnetic_order": "none"}, "notes_on_the_results": {"notes": ["The line at 101 cm⁻¹ is 96% as strong as the strongest, so a small error could make them change places.", "A spectrum might not resolve the strongest and the line at 189.2 cm⁻¹. As one line, they would have an efficiency of 84.0 × 10⁻⁹ per cm and steradian, but only vibrations that symmetry makes equal count as one line here.", "In the vibration at 190 cm⁻¹, with the largest move of an atom taken as 0.1 Å, the first-order changes of length include −0.06 to +0.07 Å for Na–O (2.24 to 2.56 Å long, and changing most at 2.36).", "For the three strongest lines, the sites with at least 15% of the kinetic energy are: Na1 (48%) and Na4 (33%) in the A′ line at 190 cm⁻¹; Sn (61%) in the A′ line at 101 cm⁻¹; O3 (70%) in the A″ line at 511 cm⁻¹. An element's sites are numbered in the structure's order.", "With a least direct gap of only 2.28 eV in r²SCAN, the Raman strengths are rough, and in our test a gap of 1.2 eV gave ZnO the wrong strongest line. They grow fast as a gap narrows, so any error in the gap shows in them, and a laser of 2.33 eV that is near the real gap, or above it, gives other strengths, by resonance.", "Polar modes are given at their transverse frequencies, with only the Raman area that is scattered within about 15 cm⁻¹ of those. Their longitudinal and oblique waves scatter at other frequencies, up to 610 cm⁻¹, and are left out of the lines, the total and the shares."]}, "run_times": {"this_property": ["r²SCAN DFPT Γ-point phonons, permittivity and Born charges with their ground state (16 atoms, 60 k-points, further k-points of its own for the field's response): 64 s on 16 vCPUs (AMD EPYC).", "r²SCAN DFPT Raman tensors and χ⁽²⁾ with their ground state (16 atoms, 4×4×4 k-mesh, further k-points of its own for the field's response): 1.7 min on 16 vCPUs (AMD EPYC).", "Together these used 44 vCPU-minutes."]}}